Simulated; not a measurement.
{"title": "an adsorbed NbBr₂ taking Br from the terrace, and leaving as NbBr₃, on Nb(110) with 4 Br on the cell's terrace", "sort": "a metal adatom's uptake of a ligand, and its desorption", "process": "chemical etching, by neutral molecules or atoms in a vacuum, with no ions, light or solvent", "equation": "*NbBr₂ + *Br → NbBr₃(g)", "notation": "A star marks an atom or group that is bound to the metal, and (g) one molecule in the gas. The adatom is written with every ligand that touches it, whether or not that also touches the terrace.", "surface": "Nb(110), with one Nb adatom as *NbBr₂, and 4 further Br on the terrace in each cell (3.3 per nm²). A learned potential relaxed 240 arrangements, and DFT 3 of the lowest that have just those ligands on the adatom, a further Br near it and a whole terrace. The lowest that kept those ligands and the terrace in DFT began the search for paths. But the energies count from a form that r²SCAN+rVV10 puts about 0.11 eV lower. It came from a later check, which compared the minima that DFT had already met with any new ones that a learned potential proposed and DFT relaxed, with the further Br at any distance. Another may be lower still.", "series": [{"series": "A metal's adatom takes a ligand from the terrace and desorbs (the element that it takes: Br; the atoms of that element that it already has: 2; its other ligands, which are O atoms: 0; the atoms of that element on the cell's terrace: 4)", "what_changes": "the metal and its face", "here": "Nb on Nb(110)"}, {"series": "A metal's adatom takes a ligand from the terrace and desorbs (the metal and its face: Nb on Nb(110); the atoms of that element that it already has: 2; its other ligands, which are O atoms: 0; the atoms of that element on the cell's terrace: 4)", "what_changes": "the element that it takes", "here": "Br"}, {"series": "A metal's adatom takes a ligand from the terrace and desorbs (the metal and its face: Nb on Nb(110); the element that it takes: Br; its other ligands, which are O atoms: 0; the atoms of that element on the cell's terrace: 4)", "what_changes": "the atoms of that element that it already has", "here": 2}, {"series": "A metal's adatom takes a ligand from the terrace and desorbs (the metal and its face: Nb on Nb(110); the element that it takes: Br; the atoms of that element that it already has: 2; its other ligands, which are O atoms: 0)", "what_changes": "the atoms of that element on the cell's terrace", "here": 4}], "method": {"slab": "The slab was cut from the bulk crystal, with 4 atomic layers. The lowest 2 are held at the bulk's places. For this record DFT relaxed all but the 32 held atoms of the slab's 71 (Nb₆₅Br₆), in a periodic cell of 11.41 by 11.41 Å at 109° (1.23 nm²) that is 22.5 Å high.", "dft": "Plane-wave PAW DFT, with a cutoff of 510 eV (around which the plane waves fade out), a 3×3 mesh of k-points centred on Γ, Gaussian smearing of 0.2 eV and a dipole correction. Each gas is one molecule in a box, at the same cutoff. Structures were converged on r²SCAN+rVV10's own forces, to 0.03 eV/Å unless a doubt says otherwise, by our optimiser, in which a learned potential only chooses the next point. Each energy is then a single point with a search for lower electronic states, magnetic ones included. The values in rev-vdW-DF2 and RPBE are such single points on r²SCAN+rVV10's structures, and not those methods' own minima or saddles. RPBE has no dispersion term, so can put a state that dispersion binds, as it does a large adsorbed molecule, far too high.", "search": "Paths were searched with the potential PET-MAD (PET-MAD-S 1.6, learned from r²SCAN without spin), with D3(BJ) added. From 4 choices of reacting atoms it relaxed 379 poses with the bonds half made, tried to climb from 4 of them to saddles, and drove the bonds from 40 other starts, and found 40 paths, repeats included. The choices were of these sorts: with Br pulled along the terrace; with Br pulled off the terrace. 4 of the lowest paths were then tried in DFT. Each saddle has a negative curvature in DFT, and was followed down on both sides. A lower path, or another reaction altogether, may exist. Beside those counts, a second search from 43 new starts, with another learned potential, offered DFT two further paths. DFT's choice at that stage came from it. The path from those searches leaves out a move of over 1 Å on the terrace. So a learned potential tried 233 hops, turns and uptakes, in search of a whole route, with any minima that the terrace's symmetry or an exchange of like atoms relates taken as one. DFT sized 1 route, by a few steps of relaxation at new minima, and across the proposed modes of new saddles. The record gives the best that DFT then followed, with each saddle converged and followed down on both sides. ", "zero_point_terms": "They are harmonic, from the vibrations of 8 atoms at and around the reacting bonds, with all the others held.", "warnings": "The optimiser's points go through the program's interface for dynamics, which can warn of a trajectory's energy whenever the search jumps to an unrelated structure. A real change of electronic state at a given structure shows against its single point, and is then listed as a doubt."}, "known_errors": ["This sort of step hasn't been checked against measurements. In a related check of 14 measured bonds of H, O, Cl and I atoms to metals, r²SCAN+rVV10 overbound by a mean 12% (28% in the four with a halogen), where RPBE erred by 5%.", "In 25 such steps whose site and path were searched again, from other seeds and harder, the barrier moved by a mean 0.09 eV (16%). It fell by 0.1 to 0.2 eV in four, and rose by 0.1 to 0.5 eV in six. ", "Energies are electronic ones, extrapolated to no smearing, with no zero-point, thermal or entropy terms and no spin–orbit coupling. They hold for this slab and coverage, and the slab's size wasn't varied for this case.", "The adatom stands for one that a step edge, an ion or earlier etching has supplied, and the cost of making it isn't included. Real metals often etch through a thicker reacted layer, or as dimers and trimers, which weren't calculated."], "doubts": ["The leaving molecule has an open shell, for which semilocal DFT without spin–orbit coupling is less sure. That bears only on the energies to the gas."], "reacting_bonds": {"mechanism_searched": "The adatom binds one more Br, which may also stay bound to the terrace. The path ends at the adsorbed NbBr₃, if that has a minimum, and the desorption is then given only as an energy.", "bonds_to_form": ["Nb65–Br68"], "bonds_free_to_break_or_stay": ["Nb51–Br68", "Nb52–Br68", "Nb56–Br68"]}, "outcome": "One saddle was found on the path. The step's largest rise is from the surface before the step to the products apart. At the path's end the new ligand is on 3 terrace atoms.", "values": [{"quantity": "barrier", "definition": "The energy of the saddle less that of the surface before the step.", "eV": {"r²SCAN+rVV10": 0.44, "rev-vdW-DF2": 0.37, "RPBE": 0.35}, "agreement": "The slab's 2 methods with dispersion span 0.07 eV, or 16% of r²SCAN+rVV10's value.", "zero_point_term_to_add_eV": {"r²SCAN+rVV10": -0.01}}, {"quantity": "reverse barrier", "definition": "The energy of the saddle less that of the path's end.", "eV": {"r²SCAN+rVV10": 0.1, "rev-vdW-DF2": 0.09, "RPBE": 0.08}, "agreement": "The slab's 2 methods with dispersion span 0.01 eV.", "zero_point_term_to_add_eV": {"r²SCAN+rVV10": 0.0}}, {"quantity": "largest rise", "definition": "Each method's own largest rise from one state to a later one, between the reactants and the products, among the states that it calculated. In r²SCAN+rVV10 it's from the surface before the step to the products apart.", "eV": {"r²SCAN+rVV10": 6.04, "rev-vdW-DF2": 5.69, "RPBE": 3.61}, "agreement": "The slab's 2 methods with dispersion span 0.35 eV, or 6% of r²SCAN+rVV10's value.", "zero_point_term_to_add_eV": {"r²SCAN+rVV10": -0.04}}, {"quantity": "reaction energy", "definition": "The energy of the products apart less that of the surface before the step. It's negative where the step releases energy. The surface after is the lowest of 3 relaxed forms.", "eV": {"r²SCAN+rVV10": 6.04, "rev-vdW-DF2": 5.69, "RPBE": 3.61}, "agreement": "The slab's 2 methods with dispersion agree on the sign, and span 0.35 eV, or 6% of r²SCAN+rVV10's value. RPBE, without dispersion, has the same sign as r²SCAN+rVV10.", "zero_point_term_to_add_eV": {"r²SCAN+rVV10": -0.04}}, {"quantity": "reaction energy before anything leaves", "definition": "The energy of the path's end less that of the surface before the step. The path's end may not be the adsorbed product's lowest form.", "eV": {"r²SCAN+rVV10": 0.34, "RPBE": 0.27}, "zero_point_term_to_add_eV": {"r²SCAN+rVV10": 0.0}}, {"quantity": "desorption energy of what leaves", "definition": "The energy of the products apart less that of the path's end. It includes the surface's relaxation afterwards, and no barrier to it was searched for. The path's end may not be the adsorbed product's lowest form.", "eV": {"r²SCAN+rVV10": 5.7, "rev-vdW-DF2": 5.41, "RPBE": 3.35}, "agreement": "The slab's 2 methods with dispersion agree on the sign, and span 0.29 eV, or 5% of r²SCAN+rVV10's value. RPBE, without dispersion, has the same sign as r²SCAN+rVV10.", "zero_point_term_to_add_eV": {"r²SCAN+rVV10": -0.03}}, {"quantity": "reaction energy to the lowest adsorbed product found", "definition": "The energy of the lowest adsorbed product found, less that of the surface before the step. It came from a later check, which compared the minima that DFT had already met with any new ones that a learned potential proposed and DFT relaxed. No path to it is given. In it the adatom is on 3 terrace atoms, and has Br at 2.70 Å (on 3 terrace atoms), Br at 2.74 Å (on 3 terrace atoms) and Br at 2.83 Å (on 3 terrace atoms).", "eV": {"r²SCAN+rVV10": 0.29, "rev-vdW-DF2": 0.23}}, {"quantity": "desorption energy from the lowest adsorbed product found", "definition": "The energy of the products apart less that of this adsorbed product. No barrier to it was searched for.", "eV": {"r²SCAN+rVV10": 5.75, "rev-vdW-DF2": 5.45, "RPBE": 3.33}, "agreement": "The slab's 2 methods with dispersion agree on the sign, and span 0.30 eV, or 5% of r²SCAN+rVV10's value. RPBE, without dispersion, has the same sign as r²SCAN+rVV10."}], "rate_constants": {"about": "log₁₀ of rates in s⁻¹ over one saddle at one site, by harmonic transition-state theory. Each takes its method's energies, and r²SCAN+rVV10's quantum vibrations of the atoms that the zero-point terms cover, with those under 50 cm⁻¹ raised to that. The spread is that of the methods with dispersion. It isn't the whole error, since tunnelling, other paths, anharmonic motion and the other atoms' entropy are left out. None is given where a barrier is too low for the theory, or from a molecule that the method binds by under 3kT. They haven't been checked against measurements, and aren't rates of growth or etching.", "tables": [{"of": "From the surface before the step over the saddle. The products lie above this saddle, so the whole step can be far slower.", "rates": [{"celsius": 25, "log10_per_second": {"r²SCAN+rVV10": 5.2, "rev-vdW-DF2": 6.4, "RPBE": 6.8}, "spread_in_decades": 1.2}, {"celsius": 250, "log10_per_second": {"r²SCAN+rVV10": 8.4, "rev-vdW-DF2": 9.1, "RPBE": 9.3}, "spread_in_decades": 0.7}, {"celsius": 600, "log10_per_second": {"r²SCAN+rVV10": 10.1, "rev-vdW-DF2": 10.5, "RPBE": 10.6}, "spread_in_decades": 0.4}]}, {"of": "Backwards from the path's end over the saddle.", "rates": [{"celsius": 25, "log10_per_second": {"r²SCAN+rVV10": 10.6, "rev-vdW-DF2": 10.8, "RPBE": 10.9}, "spread_in_decades": 0.2}, {"celsius": 250, "log10_per_second": {"r²SCAN+rVV10": 11.3, "rev-vdW-DF2": 11.4, "RPBE": 11.5}, "spread_in_decades": 0.1}, {"celsius": 600, "log10_per_second": {"r²SCAN+rVV10": 11.7, "rev-vdW-DF2": 11.8, "RPBE": 11.8}, "spread_in_decades": 0.1}]}]}, "notes": ["Where two minima follow each other on the path, the saddle between them wasn't located. They can differ in conformation or in bonding.", "In the surface after the step the other adsorbed Br atoms are in the lowest arrangement that was relaxed for this record, so the energies to the gas include their rearranging."], "states": {"about": "All of these are r²SCAN+rVV10's, unless a key names another method. An atom's number is its place in the cell, and a bonded neighbour is any atom within about 1.3 times the sum of the covalent radii, which at a saddle can be a mere contact. Energies count from the surface before the step, with any arriving gas far away. An imaginary wavenumber is from DFT's curvature along a direction that the optimiser's model gave, so its size is a lower limit. Atoms' moments are Hirshfeld's. Where a molecule has no bound empty level, its LUMO is a state of its box. A d band's centre is taken from 10 eV below the Fermi level to 5 eV above. The dipole is the whole cell's, and is positive where its positive end is on top.", "in_order": [{"state": "the surface before the step", "is": "a minimum", "energy_eV": 0.0, "lengths_Å": {"Nb65–Br68": 5.09, "Nb51–Br68": 2.69, "Nb52–Br68": 2.94, "Nb56–Br68": 2.68}, "bonded_neighbours_Å": {"Nb51": "Br68 2.69, 10 Nb at 2.75 to 3.51", "Nb52": "Br66 2.82, Br68 2.94, 11 Nb at 2.86 to 3.44", "Nb56": "Br68 2.68, 10 Nb at 2.72 to 3.51", "Nb65": "Nb49 2.46, Nb64 2.69, Nb61 2.71, Nb52 3.32, Br66 2.73, Br67 2.77", "Br68": "Nb56 2.68, Nb51 2.69, Nb52 2.94, Nb55 3.04"}, "bader_charges_e": {"Nb51": 0.13, "Nb52": 0.27, "Nb56": 0.09, "Nb65": 0.35, "Br68": -0.65}, "work_function_eV": 3.83, "d_band_centres_from_the_fermi_level_eV": {"Nb51": 0.49, "Nb52": 0.53, "Nb56": 0.51, "Nb65": 0.48}, "dipole_e_Å": 0.6}, {"state": "the path's start", "is": "a minimum", "energy_eV": 0.0, "lengths_Å": {"Nb65–Br68": 5.09, "Nb51–Br68": 2.69, "Nb52–Br68": 2.94, "Nb56–Br68": 2.68}}, {"state": "intermediate 1", "is": "a minimum", "energy_eV": 0.35, "lengths_Å": {"Nb65–Br68": 3.9, "Nb51–Br68": 2.69, "Nb52–Br68": 2.75, "Nb56–Br68": 2.79}, "other_bonds_since_the_reactants": "Nb49–Br67 and Nb59–Br66 formed, and Nb52–Br66 and Nb62–Br67 parted"}, {"state": "the saddle", "is": "a saddle", "energy_eV": 0.44, "lengths_Å": {"Nb65–Br68": 2.99, "Nb51–Br68": 2.81, "Nb52–Br68": 2.71, "Nb56–Br68": 3.26}, "angles_deg": {"Nb51–Br68–Nb65": 111, "Nb52–Br68–Nb65": 56, "Nb56–Br68–Nb65": 103}, "imaginary_wavenumber_per_cm": 20, "bonded_neighbours_Å": {"Nb51": "10 Nb at 2.78 to 3.38, Br68 2.81", "Nb52": "11 Nb at 2.68 to 3.45, Br68 2.71", "Nb56": "10 Nb at 2.73 to 3.39, Br71 2.97, Br68 3.26", "Nb65": "Nb64 2.57, Nb49 2.65, Nb52 2.68, Nb61 3.47, Br67 2.70, Br66 2.90, Br68 2.99", "Br68": "Nb52 2.71, Nb51 2.81, Nb65 2.99, Nb56 3.26"}, "bader_charges_e": {"Nb51": 0.11, "Nb52": 0.22, "Nb56": 0.11, "Nb65": 0.47, "Br68": -0.68}, "work_function_eV": 3.84, "dipole_e_Å": 0.59, "other_bonds_since_the_reactants": "Nb49–Br67, Nb56–Br71 and Nb59–Br66 formed, and Nb52–Br66, Nb55–Br68, Nb61–Nb65 and Nb62–Br67 parted"}, {"state": "the path's end", "is": "a minimum", "energy_eV": 0.34, "lengths_Å": {"Nb65–Br68": 2.87, "Nb51–Br68": 2.8, "Nb52–Br68": 2.75, "Nb56–Br68": 4.13}, "bonded_neighbours_Å": {"Nb51": "10 Nb at 2.75 to 3.39, Br68 2.80", "Nb52": "11 Nb at 2.68 to 3.40, Br68 2.75", "Nb56": "Br71 2.69, 10 Nb at 2.74 to 3.39", "Nb65": "Nb64 2.56, Nb49 2.63, Nb52 2.68, Nb61 3.40, Br67 2.71, Br68 2.87, Br66 3.18", "Br68": "Nb52 2.75, Nb51 2.80, Nb65 2.87, Nb63 2.96"}, "bader_charges_e": {"Nb51": 0.11, "Nb52": 0.19, "Nb56": 0.12, "Nb65": 0.4, "Br68": -0.69}, "work_function_eV": 3.81, "dipole_e_Å": 0.61, "other_bonds_since_the_reactants": "Nb49–Br67, Nb56–Br71, Nb59–Br66, Nb60–Br66 and Nb63–Br68 formed, and Nb52–Br66, Nb55–Br68, Nb59–Br71, Nb61–Nb65 and Nb62–Br67 parted"}, {"state": "the surface after the step", "is": "a minimum", "bonded_neighbours_Å": {"Nb51": "Br71 2.67, 10 Nb at 2.76 to 3.50", "Nb52": "10 Nb at 2.74 to 3.31", "Nb56": "Br71 2.67, 10 Nb at 2.76 to 3.50"}, "bader_charges_e": {"Nb51": 0.1, "Nb52": -0.04, "Nb56": 0.1}, "work_function_eV": 4.33, "dipole_e_Å": 0.26}, {"state": "the leaving gas", "is": "a molecule of NbBr₃", "lengths_Å": {"Nb65–Br68": 2.43}, "bonded_neighbours_Å": {"Nb65": "Br66 2.41, Br67 2.43, Br68 2.43", "Br68": "Nb65 2.43"}, "bader_charges_e": {"Nb65": 1.55, "Br68": -0.52}, "moments_muB": {"molecule": 2.0, "Nb65": 1.88}, "homo_lumo_gap_eV": {"r²SCAN+rVV10": 0.9}}]}, "structures": {"about": "Positions in Å of the reacting groups and the atoms that hold them, with the vacuum along +z. The minima and saddles are r²SCAN+rVV10's. The slab is periodic in its plane, so two bonded atoms may be printed a cell apart.", "the path's start": "Nb49 3.82 5.41 12.71; Nb50 2.85 8.09 13.14; Nb51 5.67 -0.11 12.92; Nb52 4.83 2.72 13.03; Nb55 8.60 -0.06 13.16; Nb56 7.69 2.76 12.91; Nb59 0.05 -0.07 12.91; Nb60 -0.96 2.80 12.97; Nb61 0.83 5.41 12.89; Nb62 -0.06 8.17 12.95; Nb63 2.83 0.00 12.98; Nb64 1.84 2.81 12.84; Nb65 2.65 4.57 14.71; Br66 3.08 1.90 15.09; Br67 1.25 6.92 15.15; Br68 6.62 1.39 14.95", "the saddle": "Nb49 3.82 5.32 12.87; Nb50 2.80 8.07 13.02; Nb51 5.70 -0.06 13.04; Nb52 4.81 2.75 12.83; Nb55 8.56 -0.07 13.00; Nb56 7.67 2.69 13.01; Nb59 0.05 -0.03 13.05; Nb60 -1.02 2.84 12.91; Nb61 0.86 5.33 12.96; Nb62 -0.03 8.09 12.88; Nb63 2.89 -0.12 12.91; Nb64 1.86 2.68 12.84; Nb65 3.23 3.61 14.81; Br66 1.78 1.11 15.10; Br67 2.31 6.13 15.11; Br68 5.49 1.70 15.22", "the path's end": "Nb49 3.83 5.33 12.89; Nb50 2.85 8.10 13.04; Nb51 5.75 -0.07 12.94; Nb52 4.80 2.73 12.89; Nb55 8.58 -0.02 13.10; Nb56 7.64 2.74 12.91; Nb59 0.00 -0.11 12.90; Nb60 -1.02 2.79 13.04; Nb61 0.85 5.34 12.94; Nb62 -0.04 8.12 12.88; Nb63 2.86 -0.06 13.06; Nb64 1.84 2.70 12.81; Nb65 3.15 3.65 14.79; Br66 1.04 1.28 14.97; Br67 2.23 6.19 15.09; Br68 4.55 1.17 15.15"}, "run_times": ["search for an adatom's site with the learned potential PET-MAD and D3(BJ), 2 runs (71 atoms): 555 to 687 s each on 16 vCPUs (AMD EPYC).", "r²SCAN+rVV10 relaxation, with the learned potential PET-MAD choosing the steps, 14 runs (67 to 71 atoms): 152 to 336 s each on 16 vCPUs (AMD EPYC, AMD EPYC 9755, Intel Xeon, Intel Xeon 6975P-C).", "r²SCAN+rVV10 single point, with a search for lower electronic states, 19 runs (67 to 71 atoms): 710 to 2,214 s each on 16 vCPUs (AMD EPYC, AMD EPYC 9755, Intel Xeon, Intel Xeon 6975P-C).", "r²SCAN+rVV10 relaxations of a molecule in the DFT code, from several shapes and spins (4 atoms): 715 s on 8 vCPUs (AMD EPYC).", "starts for a second search with the learned potential PET-MAD and D3(BJ), 2 runs (71 atoms): 161 to 363 s each on 8 vCPUs (AMD EPYC, Intel Xeon).", "searches for saddles and their ends with a learned potential, and not DFT, 7 runs (71 atoms): 25 to 117 s each on one shared H100.", "single points on a second search's paths with the learned potential PET-MAD and D3(BJ), 2 runs (71 atoms): 58 to 85 s each on 4 vCPUs (AMD EPYC, Intel Xeon).", "search for the step's paths with the learned potential PET-MAD and D3(BJ), 2 runs (71 atoms): 210 to 1,102 s each on 16 vCPUs (Intel Xeon).", "r²SCAN+rVV10 search for saddles and their ends in the DFT code, with the learned potential PET-MAD choosing the steps, 2 runs (71 atoms): 1,857 to 2,204 s each on 16 vCPUs (AMD EPYC, Intel Xeon 6975P-C).", "relaxations with the learned potential PET-MAD and D3(BJ) (67 atoms): 270 s on 8 vCPUs (AMD EPYC).", "r²SCAN+rVV10 relaxation of a molecule in the DFT code, with the learned potential PET-MAD choosing the steps, 2 runs (4 atoms): 112 to 150 s each on 8 vCPUs (AMD EPYC).", "r²SCAN+rVV10 single point of a molecule in the DFT code, with a search for lower electronic states, 2 runs (4 atoms): 60 to 76 s each on 8 vCPUs (AMD EPYC, Intel Xeon).", "rev-vdW-DF2 single point of a molecule in the DFT code, with a search for lower electronic states (4 atoms): 127 s on 8 vCPUs (Intel Xeon).", "RPBE single point of a molecule in the DFT code, with a search for lower electronic states (4 atoms): 16 s on 8 vCPUs (AMD EPYC).", "rev-vdW-DF2 single point, with a search for lower electronic states, 2 runs (71 atoms): 368 to 647 s each on 16 vCPUs (AMD EPYC 9755, Intel Xeon 6975P-C).", "RPBE single point, with a search for lower electronic states, 2 runs (71 atoms): 445 to 595 s each on 16 vCPUs (AMD EPYC 9755, Intel Xeon 6975P-C).", "rev-vdW-DF2 single points on 3 structures in the DFT code, with a search for lower electronic states, 2 runs (71 atoms): 812 to 1,278 s each on 16 vCPUs (AMD EPYC, Intel Xeon 6975P-C).", "RPBE single points on 3 structures in the DFT code, with a search for lower electronic states, 2 runs (71 atoms): 1,130 to 1,212 s each on 16 vCPUs (Intel Xeon, Intel Xeon 6975P-C).", "r²SCAN+rVV10 force constants by finite differences in the DFT code, 7 runs (67 to 71 atoms): 717 to 2,470 s each on 16 vCPUs (AMD EPYC, AMD EPYC 9755, Intel Xeon).", "r²SCAN+rVV10 force constants by finite differences in the DFT code (4 atoms): 262 s on 8 vCPUs (AMD EPYC).", "relaxations with a learned potential, and not DFT (71 atoms): 1 s on one shared H100.", "r²SCAN+rVV10 rough relaxation of a proposed minimum in the DFT code, with the learned potential PET-MAD choosing the steps (71 atoms): 213 s on 16 vCPUs (Intel Xeon 6975P-C).", "r²SCAN+rVV10 rough relaxation of a proposed saddle across its mode in the DFT code, with the learned potential PET-MAD choosing the steps (71 atoms): 122 s on 16 vCPUs (Intel Xeon 6975P-C)."]}